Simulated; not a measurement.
{"formula": "ZrOF2", "space_group": "Pca2_1", "property": "Bader charges", "method": {"name": "r²SCAN+rVV10, with Bader's analysis of the density", "program": "our DFT code", "known_error": "In our tests on over 100 crystals, our DFT code's and VASP's mean charges of an element differed by 0.01 e in the median, and by about 0.3 e at most, in perchlorates, where our DFT code's match a calculation with all the electrons."}, "notes": ["A Bader charge is not an oxidation state: in a salt it's usually smaller, and in an alloy it also counts how the atoms share the space.", "Our own script averages the atoms' charges, and gives any maximum of the density on a bond between two like atoms of a non-metal or metalloid to those atoms.", "The remaining notes are on the crystal's structure and ground state.", "The gap of a halide in r²SCAN+rVV10 is typically 25 to 35% too narrow, by our tests."], "values": {"mean_charges_e": {"Zr": 2.8, "O": -1.32, "F": -0.74}, "mean_basin_volumes_Å3": {"Zr": 9.9, "O": 12.0, "F": 13.6}}, "structure": {"cell": {"a": 5.267, "b": 7.444, "c": 4.997}, "sites": [["Zr", "4a", 0.0247, 0.1815, 0], ["O", "4a", 0.1449, 0.0388, 0.3427], ["F", "4a", 0.1831, 0.3361, 0.6978], ["F", "4a", 0.2063, 0.7037, 0.7941]], "relaxed_in": "r²SCAN+rVV10", "starting_structure": "a calculated one from the Open Quantum Materials Database"}, "ground_state": {"method": "r²SCAN+rVV10", "program": "our DFT code", "energy_above_hull_meV_per_atom": 52, "magnetic_order": "none"}, "run_times": {"this_property": ["Our DFT code, r²SCAN+rVV10 single point with Bader charges (16 atoms, 200 k-points): 39 s on 4 vCPUs (AMD EPYC)."]}}